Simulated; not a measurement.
{"formula": "HfCuSiAs", "space_group": "P4/nmm", "property": "Seebeck coefficient against doping and temperature", "of": {"carriers": "electrons"}, "method": {"name": "Boltzmann equation at a constant relaxation time, on HSE06's bands with spin–orbit coupling, as our own script fitted them to its levels and r²SCAN's", "program": "The DFT code and BoltzTraP2 26.3.1", "known_error": "In our tests on five undoped semimetals at 300 K, it had the wrong sign in two, and missed the measured coefficients by 8 to 79 μV/K, while it gave another, Fe₂VAl, a false gap of about 1 eV. In later tests with the DFT code on ScAs and WSi₂, whose bands overlap by over 1 eV, it had the right signs, and missed their small coefficients by up to 7 μV/K. Our only test on a doped crystal whose bands overlap by over 0.1 eV in r²SCAN was Cu₃SbSe₄, which is really a semiconductor, and there it missed measured coefficients by up to 370 μV/K."}, "notes": ["Each mass is that of one parabolic band with as many electrons and the same conductivity or Seebeck coefficient. Those are of the electrons alone, and count the undoped crystal's own among them.", "The values without an axis are for grains of all orientations side by side.", "While one sign of carrier conducts, the coefficient depends on how the relaxation time changes with energy, and not on its length. The second set of values has scattering in proportion to the density of states, which in doped crystals missed measurements by more, nearly always falling short, and sometimes had the wrong sign. Among undoped semimetals it had the measured sign in CoSi, NbP, NbAs, TaAs and ScAs, but on r²SCAN's bands not in Fe₂VAl.", "Doping only moves the Fermi level in the static crystal's bands, which is crude at 10²¹ per cm³. Phonon drag and polarons are left out, and whether the crystal can be so doped or so heated isn't calculated."], "caution": "Some of these results are doubtful; see the notes after them.", "structure": {"origin_choice": 2, "cell": {"a": 3.622, "c": 9.675}, "sites": [["Hf", "2c", 0.25, 0.25, 0.2813], ["Cu", "2a", 0.75, 0.25, 0], ["Si", "2b", 0.75, 0.25, 0.5], ["As", "2c", 0.25, 0.25, 0.8211]], "relaxed_in": "r²SCAN", "starting_structure": "a calculated one from the Materials Project"}, "values": {"seebeck_coefficient_microvolt_per_K": null}, "ground_state": {"method": "r²SCAN", "program": "dft", "energy_above_hull_meV_per_atom": 12, "magnetic_order": "none"}, "notes_on_the_results": {"notes": ["The interpolation misses further points by about 15 meV, which is more than our check allows. So the figures are only a guide, and aren't counted as this crystal's values.", "The bands are r²SCAN's, corrected by a fit to HSE06's own levels at 40 k-points. Near the edges the fit misses a point that is left out of it by about 5 meV, on average.", "The bands have an overlap of 0.74 eV, against an overlap of 0.68 eV in r²SCAN with spin–orbit coupling. A narrow gap or an overlap can change much with the method, and these results with it.", "Within 0.3 eV of their bottom, the conduction bands have minima at a point near k = (0.48, 0, 0.33) (8 valleys), at a point near k = (0.37, 0.1, 0) (8 valleys) and at R (2 valleys, shared by 2 bands, 0.01 eV higher). Here k is in the reciprocal axes of the conventional cell. Valleys with a barrier of under 15 meV between them count as one.", "BoltzTraP2 interpolated the bands from 707 k-points that symmetry leaves distinct, and misses further points in and around the overlap by about 15 meV.", "If the real crystal has a gap, even HSE06 may leave it too narrow or closed, since the structure was relaxed without one, which can move the bonds that set it.", "The undoped crystal's own electrons and holes change the coefficient by 10 μV/K or more up to 10²¹ per cm³ at 300 K, up to 10²¹ at 600 K and up to 10²¹ at 900 K, and the second set's often at heavier doping and lower temperature too. Those values hang on the overlap, and on giving electrons and holes the same relaxation time.", "The undoped values hang on the overlap, and the coefficient above all on the assumption that electrons and holes have the same relaxation time. At 300, 600 and 900 K the two sets disagree even in its sign, so the bands alone don't settle it.", "The highest power factor is sought among the dopings of 10¹⁷ to 10²¹ per cm³ that give the coefficient the carriers' own sign, and leave the Fermi level within 0.5 eV of the overlap. At 300, 600 and 900 K it is still rising at one of those limits. At 300, 600 and 900 K its coefficient is under 100 μV/K in size, so the carriers' own conduction of heat would leave a poor thermoelectric."]}, "run_times": {"this_property": ["r²SCAN+SOC single point with band energies, 13 runs (8 atoms, 384 k-points): from 14 s (bands at 6 k-points) to 61 s (bands at 87 k-points) on 16 vCPUs, summing to 5.9 min.", "Gaussian-process model of a hybrid's correction to the bands, 3 runs: 1 to 2 s each on 4 vCPUs (AMD EPYC), summing to 5 s.", "HSE06+SOC single point with band energies, 2 runs (8 atoms, 36 k-points, light settings): 5.9 min (bands at 12 k-points) and 9.6 min (bands at 18 k-points) on 16 vCPUs (AMD EPYC).", "BoltzTraP2, band interpolation and Boltzmann transport (8 atoms, 7 bands, 707 irreducible k-points): 22 s on 4 vCPUs (AMD EPYC).", "BoltzTraP2, band interpolation and search for valleys (8 atoms, 7 bands, 707 irreducible k-points): 19 s on 4 vCPUs (AMD EPYC).", "Together these used 5.8 vCPU-hours."]}}